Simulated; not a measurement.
{"formula": "Ga4SiO8", "space_group": "C2/m", "property": "point defect", "of": {"defect": "Tb on Ga's site", "site": ["Ga", "4i", 0.2435, 0, 0.6434]}, "method": {"name": "r²SCAN supercell at one k-point, searched from several starting structures in PBEsol, corrected for its size, and set against HSE06's band edges, with the 4f electrons of Tb held in the core, as many as Tb³⁺ has", "program": "VASP 6.6.1, with our DFT code for the band edges and the permittivity, and pydefect 0.10.1 for the correction", "known_error": "This sort of defect wasn't checked systematically, but donors' levels deeper than 0.1 eV were 0.4 eV from measured ones on average, and anion vacancies' 0.6 eV; any level at which the 4f shell of Tb gains or loses an electron is missing, and so is any charge that needs one; formation energies were 0.5 eV off for Schottky and Frenkel pairs, nearly all in halides, and a like calculation of neutral oxygen vacancies was 0.8 eV off."}, "notes": ["An electron that might trap itself beside it wasn't sought. Only the nearest neighbours are listed, so longer bonds may be left out.", "The remaining notes are on the crystal's structure and ground state.", "The gap in r²SCAN is typically 20 to 30% too narrow, by our tests."], "caution": "Some of these results are doubtful; see the notes after them.", "structure": {"cell": {"a": 12.291, "b": 2.942, "c": 9.311, "beta": 126.2}, "sites": [["Ga", "4i", 0.2435, 0, 0.6434], ["Ga", "4i", 0.461, 0, 0.2774], ["Si", "2a", 0, 0, 0], ["O", "4i", 0.1156, 0, 0.7031], ["O", "4i", 0.1523, 0, 0.2066], ["O", "4i", 0.3544, 0, 0.5367], ["O", "4i", 0.4447, 0, 0.0681]], "relaxed_in": "r²SCAN", "starting_structure": "a calculated one from the Alexandria database"}, "values": {"stable_charges": null, "transition_levels": null, "formation_energy_with_fermi_level_at_valence_band_top_eV": null, "formation_energy_with_fermi_level_in_mid_gap_eV": null}, "ground_state": {"method": "r²SCAN", "program": "our DFT code", "energy_above_hull_meV_per_atom": 65, "magnetic_order": "none"}, "notes_on_the_results": {"notes": ["Charges from +2 to −2 were calculated, in a supercell of 78 atoms whose images lie 9.6 Å apart. There, at one mean-value k-point, away from Γ, VASP relaxed 16 defect structures with PBEsol, and then, with r²SCAN, the best at each charge that the defect held. A relaxation stops, often at its first step in the second functional, once it is predicted to gain under 4 meV more in the first or 8 meV in the second, and that gain is counted. One that runs out of steps may have up to 50 meV left. The size correction (after Kumagai and Oba) uses a static permittivity of 8.8 to 12.5 by axis. Of two sites it is on the one that is lowest at a charge of 0, by 0.38 eV in PBEsol. Its other charges were started only there, and on another site its levels may differ.", "The band edges are HSE06's, by our DFT code, 4.6 eV apart. Aligned by the mean electrostatic potential, HSE06's valence-band top lies 0.88 eV below r²SCAN's, and its conduction-band bottom 0.33 eV above r²SCAN's, whose gap is 3.38 eV with the supercell's settings. Unless it is said below, a deep level stays put while those edges move, so its depth changes by that edge's shift.", "The defect's levels aren't settled, since not every starting structure settled in the search for a distortion that traps a hole there.", "What follows is what came out all the same, and none of it is settled. The states that are counted give no level in the gap.", "At a charge of 0, it has 6 O at 2.10 to 2.43 Å, where Ga had 6 O at 1.91 to 2.11 Å, and lies 0.3 Å off the site.", "Formation energy, not settled: 2.20 eV with the Fermi level in mid-gap (2.20 eV at the valence-band top and 2.20 eV at the conduction-band bottom), under the conditions of growth that favour the defect most, with chemical potentials, counted from the elements at 0 K, of −8.59 eV for Tb and −3.57 eV for Ga, in equilibrium with solid Ga₂O₃ from the Materials Project, solid SiO₂ from the Materials Project and solid Tb₂Si₂O₇ from the Materials Project. The competing phases have Tb only as trivalent, so a real phase with another valence could raise the defect's least cost. These energies put the crystal 65 meV per atom above its competing phases of other formulas, so it is taken as level with them, which narrows the chemical potentials' range or fixes them.", "The 4f electrons of Tb are held in the core, so any band edge, level or trapping that they would bring is left out. Not every starting structure settled in the search for a distortion that traps a hole at a charge of 0, so a lower state at a charge of +1 may have been missed.", "These further numbers aren't settled. At a charge of +1 the search for a trapped hole found one that is bound by 1.86 eV, but without the hole that structure relaxes in PBEsol to 0.38 eV below the counted one at 0. The distortion that traps the hole costs 0.84 eV, so that its light would peak at 1.90 eV."]}, "run_times": {"this_property": ["Our DFT code, r²SCAN single point (13 atoms, 81 k-points): 6 s on 4 vCPUs (AMD EPYC).", "Our DFT code, HSE06 single point with band energies (13 atoms, 48 k-points, bands at 1 k-point): 34 s on 16 vCPUs (AMD EPYC).", "Our DFT code, r²SCAN single point with band energies (13 atoms, 144 k-points, bands at 4 k-points): 9 s on 4 vCPUs (AMD EPYC).", "Our DFT code, r²SCAN DFPT Γ-point phonons, permittivity and Born charges with their ground state (13 atoms, 81 k-points, further k-points of its own for the field's response): 24 s on 16 vCPUs (AMD EPYC).", "pydefect, finite-size charge corrections, 18 runs: 2 to 5 s each on 4 vCPUs (AMD EPYC), summing to 58 s.", "Its runs, timed or not, include those on the perfect crystal, and any on an element, but not those behind its hull of competing phases."]}}